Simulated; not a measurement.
{"formula": "BaNb(BO3)2", "space_group": "R-3", "property": "Bader charges", "method": {"name": "r²SCAN, with Bader's analysis of the density", "program": "our DFT code", "known_error": "In our tests on over 100 crystals, our DFT code's and VASP's mean charges of an element differed by 0.01 e in the median, and by about 0.3 e at most, in perchlorates, where our DFT code's match a calculation with all the electrons."}, "notes": ["A Bader charge is not an oxidation state: in a salt it's usually smaller, and in an alloy it also counts how the atoms share the space.", "Our own script averages the atoms' charges, and gives any maximum of the density on a bond between two like atoms of a non-metal or metalloid to those atoms.", "The remaining notes are on the crystal's structure and ground state.", "r²SCAN can choose the wrong magnetic order, or give one to a crystal that really has none."], "caution": "The crystal's structure or ground state is in some doubt; see the notes after the results.", "values": {"mean_charges_e": {"Ba": 1.69, "Nb": 2.6, "B": 2.41, "O": -1.52}, "mean_basin_volumes_Å3": {"Ba": 24.6, "Nb": 10.3, "B": 1.7, "O": 14.9}}, "structure": {"cell": {"a": 5.197, "c": 16.386}, "sites": [["Ba", "3a", 0, 0, 0], ["Nb", "3b", 0, 0, 0.5], ["B", "6c", 0, 0, 0.2362], ["O", "18f", 0.0333, 0.4733, 0.9053]], "relaxed_in": "r²SCAN", "starting_structure": "a calculated one from the Alexandria database"}, "ground_state": {"method": "r²SCAN", "program": "our DFT code", "energy_above_hull_meV_per_atom": 52, "magnetic_order": "antiferromagnetic", "kind_of_order_is_decided_in_this_method": false}, "notes_on_the_results": {"notes": ["The remaining notes are on the crystal's structure and ground state.", "The magnetic order is undecided, since the lowest states are too close to rank with confidence.", "The gap depends on the order: in r²SCAN and on the same k-points, another state, with a net moment of 1.0 μB per formula unit, has a gap that is 0.07 eV narrower.", "Without a U, the gap in r²SCAN of a compound with moments on an open d shell can be several times too narrow."]}, "run_times": {"this_property": ["Our DFT code, r²SCAN single point with Bader charges (20 atoms, 160 k-points, spin-polarised): 36 s on 16 vCPUs (AMD EPYC)."]}}